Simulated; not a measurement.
{"formula": "MnThBr6", "space_group": "P-31m", "property": "altermagnetism and spin splitting", "method": {"name": "r²SCAN+U+rVV10 (U = 1.7 eV on Mn)", "program": "dft", "known_error": "Its classing of a given order agreed with a second analysis for all 137 antiferromagnets in our tests, so it is as sure as the calculated order and structure."}, "notes": ["These values belong to the calculated collinear order, which may well not be the real one, and another order would have others.", "The values leave out spin–orbit coupling.", "The remaining notes are on the crystal's structure and ground state.", "In our tests on five chlorides and bromides, the gap in r²SCAN with a U was up to 1.5 eV too narrow.", "r²SCAN+U+rVV10 can choose the wrong magnetic order, or give one to a crystal that really has none."], "values": {"is_altermagnet": false, "largest_spin_moment_within_a_sphere_μB": 4.56}, "structure": {"cell": {"a": 6.706, "c": 6.976}, "sites": [["Mn", "1a", 0, 0, 0], ["Th", "1b", 0, 0, 0.5], ["Br", "6k", 0.3228, 0, 0.2347]], "relaxed_in": "r²SCAN+U+rVV10 (U = 1.7 eV on Mn)", "starting_structure": "a calculated one from the Alexandria database"}, "ground_state": {"method": "r²SCAN+U+rVV10", "program": "dft", "energy_above_hull_meV_per_atom": 91, "magnetic_order": "antiferromagnetic"}, "notes_on_the_results": {"notes": ["In the calculated order, spins are opposed in 2/3 of the Mn–Mn pairs at 6.71 Å and in all at 6.98 Å. The real crystal's pattern can be another.", "It isn't an altermagnet, since a translation takes one spin's atoms to the other's, which makes the two spins' bands the same at every k-point. None of the orders that were searched is one.", "The remaining notes are on the crystal's structure and ground state.", "The crystal's relaxation began in space group C2/m with 8 atoms in the primitive cell, and ended within 0.03 Å of the higher symmetry of space group P-31m."]}}